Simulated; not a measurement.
{"formula": "SmZnPO", "space_group": "R-3m", "property": "large polarons", "method": {"name": "r²SCAN, by Fröhlich's model and Feynman's solution of it, from the band masses, the Born charges and the vibrations at Γ", "program": "our DFT code", "known_error": "In our tests on six simple semiconductors and halides, the electrons' coupling lay within 20% of the value that follows from measurements in five (listed by Devreese, arXiv:cond-mat/0004497) and was half of it in CuCl (whose measured phonon we took from memory), and holes, edges of d or f bands and compounds of Pb, Bi or Po weren't tested; none of those tests used our PAW files with 4f in the core."}, "notes": ["With 4f held in the core, the band edges are those of the other electrons, and the real crystal may have a 4f level between them.", "Masses are in electron masses, at the polar phonons' energy from each band edge, and α is the Fröhlich coupling. The model leaves out short-range forces, which can trap a carrier whatever its α.", "Here k is in the reciprocal vectors of the cell that is given.", "The remaining notes are on the crystal's structure and ground state.", "Sm is calculated as trivalent, with its 4f electrons held in the core, so their moment and levels are left out. Its PAW file is pslibrary's, regenerated with an added f projector that was set by agreement with VASP.", "Sm's empty 4f level may really lie below the conduction band, and narrow the gap.", "The gap in r²SCAN is typically 20 to 30% too narrow, by our tests."], "caution": "Some of these results are doubtful; see the notes after them.", "structure": {"cell": {"a": 3.936, "c": 30.774}, "sites": [["Sm", "6c", 0, 0, 0.1192], ["Zn", "6c", 0, 0, 0.3038], ["P", "6c", 0, 0, 0.3863], ["O", "6c", 0, 0, 0.1947]], "relaxed_in": "r²SCAN", "starting_structure": "a calculated one from the Materials Project"}, "values": {"electron_frohlich_coupling": 1.11, "electron_polaron_binding_meV": 55, "electron_polaron_mass_m_e": 0.93, "hole_frohlich_coupling": 0.929, "hole_polaron_binding_meV": 46, "hole_polaron_mass_m_e": 0.54, "mean_longitudinal_polar_phonon_meV": 48}, "ground_state": {"method": "r²SCAN", "program": "our DFT code", "energy_above_hull_meV_per_atom": 0, "magnetic_order_without_4f_moments": "none"}, "notes_on_the_results": {"notes": ["ε∞ is 7.79 and ε₀ is 17.7, and 1/ε∞ − 1/ε₀, as a mean over directions, is 0.0717. The longitudinal polar modes that screen most lie between 38 and 65 meV.", "Electrons, at a point near k = (0.31, 0.31, 0.03): the conductivity mass is 0.75, and α uses ⟨√m⟩² = 0.81. Summed over the polar modes, α is 1.11, and with a mean phonon of 49 meV the length √(ħ/2mω) is 9.9 Å. The polaron is bound by 54.7 meV, and its mass is 0.93. By direction and band, the masses run from about 0.54 to 1.9 or more, so one mass stands for them only roughly. Another valley at the zone-boundary point k = (0, 0.5, 1), 0.09 eV further from the gap, is left out.", "Holes, at the zone-boundary point k = (0, 0, 1.5): the conductivity mass is 0.45, and α uses ⟨√m⟩² = 0.55, over 2 bands. Summed over the polar modes, α is 0.93, and with a mean phonon of 49 meV the length √(ħ/2mω) is 11.9 Å. The polaron is bound by 46.1 meV, and its mass is 0.54. With the band's anisotropy, the coupling is taken to add to the polaron's mass as α = 1.07 would in a round band. By direction and band, the masses run from about 0.17 to 2.7 or more, so one mass stands for them only roughly.", "With so narrow a calculated gap, ε∞ and a light band's mass can be far off, and the polarons' values with them.", "The remaining notes are on the crystal's structure and ground state.", "Learned potentials relaxed some other structures of this formula and put them higher, and DFT didn't calculate them, so one may still be lower."]}, "run_times": {"this_property": ["Our DFT code, r²SCAN DFPT Γ-point phonons, permittivity and Born charges with their ground state (8 atoms, 121 k-points, 864-point k-mesh for the field's response in a reduced basis, 2,560-point k-mesh for the sum of the electric susceptibility): 5.6 min on 16 vCPUs (AMD EPYC).", "Our DFT code, r²SCAN single point with band energies (8 atoms, 100 k-points, bands at 393 k-points): 12 s on 16 vCPUs (AMD EPYC).", "Our DFT code, r²SCAN single point with band energies, 5 runs (8 atoms, 100 k-points): from 6 s (bands at 1 k-point) to 11 s (bands at 56 k-points) on 4 vCPUs (AMD EPYC), summing to 36 s.", "Together these used 95 vCPU-minutes."]}}